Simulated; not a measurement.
{"compound": "W(C16H20)H2", "formula": "C16H22W", "g_per_mol": 398.2, "ligands_with_charges_guessed_from_their_bond_lengths": {"C16H20": "CC(C)(c1ccc[cH-]1)C(C)(C)c1ccc[cH-]1, bound by 10 C in the start", "H": "[H-], bound by 1 H in the start"}, "crystal": "This packing is hypothetical. The start is the measured structure of Mo(C16H20)H2 (at 173 K, Ahmed et al., 2007, doi:10.1021/om7004657; COD 4073560), with its Mo replaced by W. A real crystal of the compound, if there is one, may pack or join in another way, which would probably make it less volatile. As it's used here, it's in C2/c and is made of molecules, with 4 C16H22W in a primitive cell.", "method": "Plane-wave PAW DFT in VASP 6.6.1, at 520 eV, without spin–orbit coupling. rev-vdW-DF2 relaxed the crystal, with its cell and in its starting symmetry unless a mode at Γ proved clearly unstable, and the free molecule. r²SCAN-D4, r²SCAN+rVV10 and, in all but the dearest crystals, PBE0-D4 are single points on those structures. The compound is taken to stay this crystal and to evaporate whole: melting, other crystal forms, the loss of a ligand and decomposition weren't calculated, so a value doesn't show that it can be sublimed. Each molecule is in a cube that keeps it over 9 Å from its images, with a dipole correction. The crystal's k-mesh is 2×2×1 for its energies, in a primitive cell of 7.6×10.9×16.7 Å, and repeats over at least 10.5 Å for its relaxation. PBE0's exact exchange is cut off at 7 Å in both phases. No larger or smaller molecule was tried in the vapour. Its vibrations weren't calculated, so it has no vapour pressure, and the crystal's stability is untested.", "known_errors": ["In a check against measurements, rev-vdW-DF2 met our marks for enthalpies and temperatures, but missed our mark for changes between like compounds. They're mostly halides, carbonyls, cyclopentadienyls and β-diketonates, with no amide or alkoxide. Some vibrations, single points and gases' shapes were redone after its first scores.", "On 69 measured crystals the enthalpy's mean error was 13% in rev-vdW-DF2, 13% in r²SCAN-D4, 19% in r²SCAN+rVV10 and 11% in PBE0-D4, with biases of +8%, +3%, +17% and +3%. Part of that is the measurements', as two of one compound differ by 13% on average, in the 39 that have several. In rev-vdW-DF2 the change between 92 like pairs was off by 14 kJ/mol (81% of its mean size), with the right sign in 40 of the 53 changes of 10 kJ/mol or more.", "On 29, the kelvins at which a measured pressure is reached were off by 8%, 12%, 8% and 12%, in that order of methods, and the pressures by a mean 1.0, 1.6, 1.0 and 1.7 powers of ten. For the 16 metal-organics, hypothetical packings included, log10 of the calculated pressure over the measured one averaged +1.2, +1.9, +0.1 and +2.4, and 9 M(acac)3's entropies of sublimation were 12 to 20% too high, which r²SCAN+rVV10's high enthalpies offset.", "Hypothetical packings were off by 24% in 25 enthalpies and 15% in 6 temperatures, in rev-vdW-DF2. The worst temperature, ZrBr4's, was off by -44%.", "A second DFT program, our DFT code, repeated 44 early crystals' static energies on the same structures. It differed by a mean 1.5% in r²SCAN+rVV10, but was always lower in rev-vdW-DF2: by 4 to 7% for compounds with carbon, and by up to 18% for halides.", "In small crystals, 680 eV (six tested) or finer grids (five) moved the static energies by 0.6% at most. Another 3 Å on the least vacuum and the mesh's least repeat (eleven) moved them by up to 0.3%, or 2% in SbI3. A larger cell for the vibrations moved six crystals' entropies by up to 1.6%, and their lowest optical modes by up to 7%, but in 39 whose first cell had forces of over 0.04 eV/Å it moved the entropy by up to 6%, and in 17 of those a low mode by 10 to 58%. ", "For a random 30 early molecules of over 35 atoms, a longer search of the gas's shapes, from another seed, gained at most 0.6 kJ/mol (0.3% of the static energy). "], "spin": {"net_unpaired_electrons": "0", "about": "No other spin of the crystal's own molecule was calculated."}, "sublimation": [{"change": "W(C16H20)H2, crystal → W(C16H20)H2, gas", "static_energy_kJ_per_mol": {"rev-vdW-DF2": 124.5, "r²SCAN-D4": 112.0, "r²SCAN+rVV10": 130.1, "PBE0-D4": 110.9, "range": "19.2 kJ/mol, 16% of their mean size"}, "enthalpy_at_298_K_kJ_per_mol_guessed_as_2RT_less": {"rev-vdW-DF2": 119.5, "r²SCAN-D4": 107.0, "r²SCAN+rVV10": 125.2, "PBE0-D4": 105.9, "range": "19.3 kJ/mol, 17% of their mean size"}}], "parts_of_the_first_static_energy_kJ_per_mol": {"parting_the_rigid_molecules_in_rev-vdW-DF2": 126.5, "their_relaxing_in_the_gas_in_rev-vdW-DF2": -2.0, "the_D4_term_of_r²SCAN-D4": 70.1, "the_D4_term_of_PBE0-D4": 114.2}, "in_rev-vdW-DF2": {"mean_bonds_Å": {"relaxed_crystal": {"W–C": 2.289}, "gas": {"W–C": 2.284}}, "crystal": {"density_g_per_cm3": 2.06, "short_contacts_between_molecules_Å": {"C···H": 2.79, "H···H": 2.26, "C···C": 3.45, "W···C": 4.29}, "space_group": "C2/c", "hall_symbol": "-C 2yc", "cell_Å_and_degrees": [32.624, 7.551, 10.889, 90.0, 106.774, 90.0], "fractional_sites": "W 0.1828 0.2497 0.6928; C 0.0715 0.0201 0.5168; C 0.0482 0.1186 0.7018; C 0.0717 0.4783 0.6792; C 0.0478 0.3800 0.4536; C 0.0820 0.1497 0.6305; C 0.0818 0.3487 0.5829; C 0.1894 0.0998 0.8887; C 0.1939 0.9750 0.7960; C 0.1888 0.3991 0.5077; C 0.1936 0.5241 0.6081; C 0.1485 0.1833 0.8431; C 0.1556 0.9762 0.6902; C 0.1480 0.3153 0.4837; C 0.1554 0.5229 0.6486; C 0.1267 0.1068 0.7184; C 0.1265 0.3919 0.5711; H 0.0739 0.8826 0.5526; H 0.0932 0.0330 0.4568; H 0.0385 0.0400 0.4557; H 0.0467 0.9764 0.7237; H 0.0162 0.1589 0.6419; H 0.0553 0.1915 0.7930; H 0.0740 0.6158 0.6476; H 0.0938 0.4653 0.7764; H 0.0389 0.4587 0.6847; H 0.0465 0.5221 0.4292; H 0.0157 0.3411 0.4590; H 0.0545 0.3067 0.3744; H 0.2135 0.1296 0.9789; H 0.2221 0.8938 0.8017; H 0.2127 0.3693 0.4584; H 0.2217 0.6055 0.6504; H 0.1363 0.2828 0.8958; H 0.1491 0.8885 0.6078; H 0.1357 0.2155 0.4101; H 0.1490 0.6107 0.7198; H 0.2251 0.3451 0.8075; H 0.2249 0.1548 0.6504"}, "gas": {"W(C16H20)H2": {"search": "The learned potential OrbMol-v2 relaxed 16 shaken starts, with any groups turned, and no other isomer tried. DFT relaxed the shape that it has in the crystal's start, and the potential's lowest. They ended within 0.3 kJ/mol.", "ligand_atoms_at_bonding_distance": "W has 10 C and 2 H", "dipole_D": 2.44, "structure_Å": "W -0.442 0.847 0.099; C -0.522 -3.066 -0.763; C 1.549 -2.608 -2.021; C 2.861 -1.419 0.236; C 1.414 -3.074 1.354; C 0.628 -2.053 -0.918; C 1.391 -1.817 0.464; C -0.169 1.474 -2.156; C -1.474 0.948 -1.986; C -0.893 0.563 2.395; C 0.271 1.360 2.257; C 0.781 0.476 -1.792; C -1.370 -0.405 -1.519; C -0.666 -0.696 1.766; C 1.263 0.609 1.543; C 0.047 -0.712 -1.383; C 0.682 -0.686 1.219; H -1.070 -3.153 -1.713; H -1.244 -2.781 0.016; H -0.130 -4.063 -0.517; H 0.956 -2.804 -2.928; H 2.013 -3.558 -1.710; H 2.349 -1.906 -2.294; H 3.338 -1.196 1.203; H 2.972 -0.533 -0.404; H 3.420 -2.246 -0.223; H 2.002 -2.868 2.262; H 1.887 -3.922 0.832; H 0.409 -3.383 1.673; H 0.072 2.487 -2.465; H -2.401 1.489 -2.152; H -1.824 0.874 2.860; H 0.383 2.382 2.607; H 1.859 0.591 -1.861; H -2.203 -1.084 -1.376; H -1.375 -1.519 1.752; H 2.282 0.934 1.358; H -0.098 2.535 0.083; H -2.007 1.503 0.391"}}}, "run_times": ["r²SCAN single point on a molecule, to choose its spin, in VASP (39 atoms): 63 s on 16 vCPUs (AMD EPYC).", "rev-vdW-DF2 relaxation of a crystal and its cell in VASP (156 atoms): 2,132 s on 16 vCPUs (AMD EPYC).", "single points on a crystal, up to r²SCAN+rVV10, in VASP (156 atoms): 723 s on 16 vCPUs (AMD EPYC).", "single points on a crystal, up to PBE0, in VASP (156 atoms): 4,196 s on 16 vCPUs (AMD EPYC).", "rev-vdW-DF2 single point on a molecule in its crystal's shape, in VASP (39 atoms): 108 s on 16 vCPUs (Intel Xeon).", "a search of a molecule's shapes, with the learned potential OrbMol-v2 (39 atoms): 65 s on 8 vCPUs (Intel Xeon).", "rev-vdW-DF2 relaxation of a molecule in VASP, 2 runs (39 atoms): 776 to 900 s each on 16 vCPUs (AMD EPYC, Intel Xeon).", "single points on a molecule, up to r²SCAN+rVV10, in VASP (39 atoms): 495 s on 16 vCPUs (AMD EPYC).", "single points on a molecule, up to PBE0, in VASP (39 atoms): 431 s on 16 vCPUs (AMD EPYC)."]}